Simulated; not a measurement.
{"formula": "PtAuF6", "space_group": "C2/c", "property": "electric field gradients and quadrupole couplings", "method": {"name": "r²SCAN", "program": "dft", "known_error": "These runs use the DFT code's usual PAW data, as the ground state did."}, "notes": ["The gradients are for atoms at rest. Vzz is the tensor's principal value of largest size. A coupling is the size of eQVzz/h, for the isotope's tabulated quadrupole moment Q (Stone, IAEA, INDC(NDS)-0833, 2021). A site's number counts its element's sites in the structure's order.", "Spin–orbit coupling is left out, which can move the gradients at and beside Pt and Au. In our tests it moved some heavy elements' by next to nothing, and Bi's in Bi₂Se₃ by over half.", "The gradients are those of the magnetic state, whose order, uneven filling of the orbitals or slight distortion can give a site a gradient or an asymmetry that the structure's symmetry forbids. Where it makes a site's atoms differ, the largest is given. An NQR line leaves out the hyperfine field of that order, which would split it.", "The remaining notes are on the crystal's structure and ground state.", "r²SCAN can choose the wrong magnetic order, or give one to a crystal that really has none."], "caution": "Some of these results are doubtful; see the notes after them.", "values": {"sites": {"Pt": {"Vzz_1e21_V_per_m2": null}, "Au": {"Vzz_1e21_V_per_m2": 31.9, "asymmetry": 0.57, "Vzz_axis": "towards a neighbouring F", "isotope": "197Au", "quadrupole_coupling_size_MHz": 421, "highest_NQR_line_MHz": 222}, "F1": {"Vzz_1e21_V_per_m2": 20.4, "asymmetry": 0.49}, "F2": {"Vzz_1e21_V_per_m2": 21.0, "asymmetry": 0.4}, "F3": {"Vzz_1e21_V_per_m2": 17.4, "asymmetry": 0.88}}}, "structure": {"cell": {"a": 9.274, "b": 6.351, "c": 8.252, "beta": 96.72}, "sites": [["Pt", "4c", 0.25, 0.25, 0], ["Au", "4e", 0, 0.0134, 0.25], ["F", "8f", 0.0794, 0.305, 0.1082], ["F", "8f", 0.1473, 0.3067, 0.7867], ["F", "8f", 0.1635, 0.0279, 0.4555]], "relaxed_in": "r²SCAN", "starting_structure": "a calculated one from the Alexandria database"}, "ground_state": {"method": "r²SCAN", "program": "dft", "energy_above_hull_meV_per_atom": 75, "magnetic_order": "ferromagnetic", "kind_of_order_is_decided_in_this_method": false}, "notes_on_the_results": {"notes": ["In 10²¹ V/m², Vzz comes out as +18.9 (asymmetry 0.13) at Pt. That isn't given as a value, since it's what is left of large parts that cancel, on which our codes have disagreed.", "By Löwdin's projections in the DFT code, Au's d orbitals hold 9.28 electrons, and dxy + dx²−y² − (dxz + dyz)/2 − dz² is +0.59, with z along the axis of Vzz. These counts move charge from anions to cations, so they compare only between sites with like neighbours, and to about 0.03 electron. A positive imbalance makes Vzz more positive, but uneven p orbitals, which aren't counted, often outweigh it.", "The gradient at Au is less sure than the known error says. Those of linear gold(I) were 11 to 38% too small, and those of square-planar gold(III) up to 1.9 mm/s off, most of all where the measured one is near zero.", "Where the asymmetry is near 1, Vzz's sign and axis say little.", "The remaining notes are on the crystal's structure and ground state.", "Started from a learned potential's guess instead, DFT relaxes the crystal into another form, with space group Cccm and 14.77 Å³ per atom, which is 25 meV per atom lower.", "The crystal lies 75 meV per atom above another structure of this formula, one built by analogy with a form of CuPtF₆, in space group P-1.", "The magnetic order is undecided, since the lowest states are too close to rank with confidence.", "The gap depends on the order: in r²SCAN and on the same k-points, another state, with opposed spins and no net moment, has a gap that is 0.08 eV wider.", "Without a U, the gap in r²SCAN of a compound with moments on an open d shell can be several times too narrow."]}, "run_times": {"this_property": ["r²SCAN single point with electric field gradients (16 atoms, 240 k-points, spin-polarised): 2.4 min on 4 vCPUs (Intel Xeon).", "r²SCAN single point (16 atoms, 240 k-points, spin-polarised): 36 s on 16 vCPUs (AMD EPYC).", "Together these used 19 vCPU-minutes."]}}